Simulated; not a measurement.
{"formula": "Zr3RuIr2Ga3", "space_group": "P-62m", "property": "relaxed structure and formation energy", "method": {"name": "r²SCAN", "program": "dft", "known_error": "On alloys and other crystals with few anions or none in our tests, it missed measured formation enthalpies by 0.05 eV per atom and volumes by 1.5% on average. Its competing phases and elements may have used any of our builds. Put on one zero, their energies agreed within 0.13 meV per atom in nine of ten, but about one magnetic run in fifty ended in another state."}, "notes": ["A learned potential took the relaxation's first steps, and DFT finished it. No distortion of lower symmetry was looked for, except any that an order of spins or orbitals brings, so the crystal may be unstable against one.", "The values with spin–orbit coupling rest on a further run, with no atom moved. All the others leave it out.", "The hull is built from a list of measured and predicted phases of these elements, in the same method. Most of those were relaxed by a learned potential and then loosely by DFT, which in a few left the potential's cell as it was.", "In our tests the cohesive energies of 22 transition metals missed by 0.4 eV per atom on average, and a compound carries its elements' errors in proportion.", "The states at the Fermi level are averaged over about 0.1 eV.", "Our list of phases has no other structure of this formula, so none was compared."], "structure": {"cell": {"a": 7.359, "c": 3.242}, "sites": [["Zr", "3f", 0.3873, 0, 0], ["Ru", "1a", 0, 0, 0], ["Ir", "2d", "1/3", "2/3", 0.5], ["Ga", "3g", 0.7239, 0, 0.5]], "relaxed_in": "r²SCAN", "before_relaxation": {"source": "a calculated one from the Open Quantum Materials Database", "space_group": "P-62m", "cell": {"a": 7.4, "c": 3.271}, "sites": [["Zr", "3f", 0.3904, 0, 0], ["Ru", "1a", 0, 0, 0], ["Ir", "2d", "1/3", "2/3", 0.5], ["Ga", "3g", 0.726, 0, 0.5]]}}, "values": {"formation_energy_eV_per_atom": -0.865, "energy_above_hull_meV_per_atom": 0, "cohesive_energy_eV_per_atom": 5.99, "band_gap_eV": 0.0, "states_at_fermi_level_per_eV_per_atom": 0.54, "unenhanced_sommerfeld_coefficient_mJ_per_K2_per_mol_of_atoms": 1.26, "density_g_per_cm3": 10.57, "volume_Å3_per_atom": 16.9, "magnetic_order": "none", "formation_energy_with_spin_orbit_eV_per_atom": -0.862, "band_gap_with_spin_orbit_eV": 0.0, "states_at_fermi_level_with_spin_orbit_per_eV_per_atom": 0.57, "dimensions_of_bonding": 3, "is_polar": false, "nearest_neighbours_Å": {"Ru–Ga": 2.6, "Ir–Ga": 2.69, "Zr–Ir": 2.8}, "neighbours": {"Zr": "4 Ir at 2.80 Å, 1 Ru at 2.85 Å, 6 Ga (2 at 2.96 and 4 at 3.01 Å) and 2 Zr at 3.24 Å", "Ru": "6 Ga at 2.60 Å and 3 Zr at 2.85 Å", "Ir": "3 Ga at 2.69 Å, 6 Zr at 2.80 Å and 2 Ir at 3.24 Å", "Ga": "2 Ru at 2.60 Å, 2 Ir at 2.69 Å, 6 Zr (2 at 2.96 and 4 at 3.01 Å) and 2 Ga at 3.24 Å"}, "shortest_distances_of_other_pairs_Å": {"Ru–Ru": 3.24}, "lowest_mixture_of_other_formulas": [{"formula": "ZrIrGa", "space_group": "P-62m", "share_of_atoms": 0.667, "formation_energy_eV_per_atom": -0.932, "structure_is_by_analogy": true}, {"formula": "ZrRuGa", "space_group": "P-62m", "share_of_atoms": 0.333, "formation_energy_eV_per_atom": -0.709, "structure_is_by_analogy": true}], "energy_above_that_mixture_meV_per_atom": -7}, "notes_on_the_results": {"notes": ["The formation energy is relative to ω-Zr (lower in r²SCAN than its usual form), hcp Ru, fcc Ir and α-Ga.", "The relaxed crystal is itself among the listed phases, one from OQMD.", "No lower state came from starting with parallel or opposed spins."]}, "run_times": {"relaxation_and_ground_state": ["The learned potential PET-MAD, first guess at the structure, which DFT may not use (9 atoms): 14 s on 4 vCPUs (AMD EPYC).", "r²SCAN single point, 11 runs: from 10 s (9 atoms, 275 k-points, light settings) to 33 s (18 atoms, 150 k-points, spin-polarised, light settings) on 4 vCPUs (AMD EPYC), summing to 3.0 min.", "r²SCAN single point, 3 runs (18 atoms, spin-polarised, light settings): from 25 s (216 k-points) to 31 s (198 k-points) on 16 vCPUs (AMD EPYC), summing to 85 s.", "r²SCAN relaxation (9 atoms, 300 k-points, 5 steps): 20 s on 4 vCPUs (AMD EPYC).", "r²SCAN relaxation (9 atoms, 735 k-points, 5 steps): 12 s on 16 vCPUs (AMD EPYC).", "r²SCAN single point with band energies (9 atoms, 324 k-points, bands at 144 k-points): 35 s on 4 vCPUs (AMD EPYC).", "r²SCAN single point with density of states (9 atoms, 144 k-points, 1,152-point k-mesh for the density of states): 20 s on 4 vCPUs (AMD EPYC).", "r²SCAN+SOC single point with density of states (9 atoms, 144 k-points, 1,152-point k-mesh for the density of states): 20 s on 16 vCPUs (AMD EPYC).", "Together these used 49 vCPU-minutes."]}}